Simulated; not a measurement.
{"formula": "MgZrMn4", "space_group": "F-43m", "property": "altermagnetism and spin splitting", "method": {"name": "r²SCAN", "program": "dft", "known_error": "Its classing of a given order agreed with a second analysis for all 137 antiferromagnets in our tests, so it is as sure as the calculated order and structure."}, "notes": ["The remaining notes are on the crystal's structure and ground state.", "r²SCAN can give a metal moments that are too large, or that the real one lacks, and can choose the wrong order.", "r²SCAN's large moments on Mn made several metals' volumes over 5% too large in our tests."], "caution": "The crystal's structure or ground state is in some doubt; see the notes after the results.", "structure": {"cell": {"a": 7.346}, "sites": [["Mg", "4a", 0, 0, 0], ["Zr", "4c", 0.25, 0.25, 0.25], ["Mn", "16e", 0.6248, 0.6248, 0.6248]], "relaxed_in": "r²SCAN", "starting_structure": "a calculated one from the Alexandria database"}, "values": {"is_altermagnet": false, "largest_spin_moment_within_a_sphere_μB": 3.38, "best_other_order_less_best_altermagnet_meV_per_magnetic_atom": -51}, "ground_state": {"method": "r²SCAN", "program": "dft", "energy_above_hull_meV_per_atom": 71, "magnetic_order": "antiferromagnetic"}, "notes_on_the_results": {"notes": ["In the calculated order, spins are opposed in 1/3 of the Mn–Mn pairs at 2.60 Å. The real crystal's pattern can be another.", "It isn't an altermagnet, since a translation takes one spin's atoms to the other's, which makes the two spins' bands the same at every k-point. Of the orders that were searched, the best altermagnet lies 51 meV per Mn higher. That compares the best order of each sort on the structure and k-points of the search's rougher runs, and so leaves out what each gains by relaxing.", "The remaining notes are on the crystal's structure and ground state.", "In its magnetic order, a distortion strains the crystal by up to 0.5% and shifts atoms by up to 0.03 Å, which is averaged out in the structure that is given."]}}